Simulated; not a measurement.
{"formula": "Sc2MnFe5B2", "space_group": "P4/mbm", "property": "Bader charges", "method": {"name": "r²SCAN, with Bader's analysis of the density", "program": "our DFT code", "known_error": "In our tests on over 100 crystals, our DFT code's and VASP's mean charges of an element differed by 0.01 e in the median, and by about 0.3 e at most, in perchlorates, where our DFT code's match a calculation with all the electrons."}, "notes": ["Sites are numbered by element in the order of the structure's list, and are given only where an element's atoms differ by 0.05 e or more.", "A Bader charge is not an oxidation state: in a salt it's usually smaller, and in an alloy it also counts how the atoms share the space.", "Our own script averages the atoms' charges, and gives any maximum of the density on a bond between two like atoms of a non-metal or metalloid to those atoms.", "Electrons between the atoms, as in an electride, count as an atom's unless the density has a maximum there.", "The remaining notes are on the crystal's structure and ground state.", "r²SCAN puts the magnetic metals Cr, Fe and Co too low in energy beside many of their compounds, so one that has been made can seem unstable, most of all where that element is among its competing phases.", "r²SCAN can give a metal moments that are too large, or that the real one lacks, and can choose the wrong order."], "structure": {"cell": {"a": 8.765, "c": 3.115}, "sites": [["Sc", "4g", 0.1716, 0.6716, 0], ["Mn", "2a", 0, 0, 0], ["Fe", "2c", 0, 0.5, 0.5], ["Fe", "8j", 0.0682, 0.2176, 0.5], ["B", "4g", 0.377, 0.877, 0]], "relaxed_in": "r²SCAN", "starting_structure": "a calculated one from the Alexandria database"}, "values": {"mean_charges_e": {"Sc": 1.5, "Mn": 0.05, "Fe": -0.23, "B": -0.96}, "charges_of_unlike_sites_e": {"Fe1": -0.16, "Fe2": -0.25}, "mean_basin_volumes_Å3": {"Sc": 9.8, "Mn": 13.3, "Fe": 13.3, "B": 10.1}}, "ground_state": {"method": "r²SCAN", "program": "our DFT code", "energy_above_hull_meV_per_atom": 165, "magnetic_order": "ferromagnetic"}, "run_times": {"this_property": ["Our DFT code, r²SCAN single point with Bader charges (20 atoms, 352 k-points, spin-polarised): 69 s on 16 vCPUs (Intel Xeon)."]}}